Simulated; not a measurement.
{"property": "XPS core-level shifts at a defect", "host": "bixbyite In₂O₃", "formula": "In2O3", "space_group": "Ia-3", "defect": "Ge on a site of In next to Mg on a site of In", "symbol": "Ge_In–Mg_In(0)", "charge": 0, "series": ["Core-level shifts of Ge in bixbyite In₂O₃", "Core-level shifts of Mg in bixbyite In₂O₃", "Core-level shifts of the host's atoms around a guest on a site of In next to Mg on a site of In in bixbyite In₂O₃"], "method": "Every value is calculated by DFT, and not measured, in the plane-wave PAW program VASP 6.6.1. The cell has 160 sites, on a lattice from r²SCAN in our DFT code, with one mean-value k-point, a cutoff of 410 eV, a finer grid for the density than usual and the PAW files Ge_d_GW, In_d, Mg_GW and O. The start is the lowest state of this charge in an earlier search of many sites, shapes and spins, in r²SCAN and HSE06. Its relaxation is in the meta-GGA r²SCAN, as a closed shell. That state's bonds, charges and core levels are used to choose at most three atoms, within 5.5 Å of the defect. On that structure, r²SCAN, the screened hybrid HSE06 and the GGA PBEsol give each one's binding energy as the difference of two total energies (ΔSCF), without and with a whole core hole. Its electron leaves the cell, the valence electrons relax, and the atoms and the other core electrons are held. The hole has no spin, and there is no spin–orbit coupling. Such an energy holds a constant of the PAW file, so only its shift is given, from a reference in the same supercell. Our own code aligns each cell with the perfect one by its far atoms' core levels, and takes out the potential of a charged defect's images, as Kumagai and Oba's point charges (Phys. Rev. B 89, 195205) in the crystal's calculated static permittivity. Bader charges are from critic2, with the smooth valence density summed in the whole density's basins, so they can differ from all-electron ones. The warm-ups start from neutral atoms' density, which in a charged cell draws a harmless warning from VASP's mixer (BRMIX).", "definitions": "A positive shift is to a higher binding energy. It's that between two peaks of one sample, with one Fermi level, in the limit of few defects. A defect that moves the Fermi level also moves all the peaks together, which isn't counted. A charged defect's own potential is counted, with no screening by free carriers or by a nearby defect of the other sign. The initial-state part is from the Kohn–Sham core level in the ground state, and the screening part is the rest, which is negative where the electrons screen the hole better than at the reference. The final state is the one that an SCF with a closed shell reached, and there are no satellites, widths or intensities. Few atoms lie beside a dilute defect, so a shift doesn't show that its peak could be seen. A small v is a vacancy.", "lab_check": "This method missed its lab check, whose mark was a mean miss of 25%. On 36 shifts of a host's atom with one or two known bonds changed, r²SCAN's mean miss was 0.63 eV, or 56% of the measured shifts' mean size (59% in HSE06 and 52% in PBEsol). Of the 34 that were measured at 0.3 eV or more, it gave 33 the right sign and 1 almost no shift, but it gave the smaller shift of Si–H in silicon the wrong sign. All are lines of O, C, Si, Ge or As, so no metal's line was checked, and none was measured at a lone defect in a bulk crystal. They are of the same bond at a surface, at an interface or in a film, where its strain, screening and charge differ. Our shift was too large in 13 of the 14 where our defect was charged (mostly O–H), and too small in 15 of the 22 where it was neutral. On 6 shifts between two forms of a guest, mostly in heavily doped or implanted samples, r²SCAN's mean miss was 2.55 eV (89%), with every sign right. Most of that miss is from two shifts in SiO₂ between forms of opposite charge, which it made about 2.5 times too large.", "known_error": "In our tests in r²SCAN, a cell about twice as large moved 35 shifts at 16 charged defects by a mean 0.02 eV (1.5% of their mean size) and at most 0.08, and 12 shifts at 6 neutral ones by a mean 0.04 eV (6%) and at most 0.15, at a deep defect in silicon. A cutoff of 600 eV with harder PAW files for the light elements moved 20 shifts by a mean 0.01 eV (0.7%). Like atoms' core levels in the perfect cells differ by up to 0.04 eV, and mostly by under 0.01, so a shift of under 0.1 eV means little. Searching 61 defects again, with three times the random moves, found a lower state at 7 of their 183 stable charges (4%).", "notes": ["In our test on one pair of gas molecules, the frozen core of this PAW file for Mg made the Mg 2p shift 13% larger than all-electron ΔSCF's in PySCF."], "lines": [{"line": "Ge 2p", "atom": "Ge1", "which": "the defect's own Ge", "neighbours_in_r²SCAN": "6 O at 1.91 to 2.00 Å", "Bader_charge_in_r²SCAN_e": 2.45, "against": "the line of Ge_In(+1) in the same crystal", "shift_eV": {"r²SCAN": -0.46, "HSE06": -0.47, "PBEsol": -0.44}, "agreement_between_methods": "The three methods agree on the sign. They span 0.03 eV, or 7% of their mean size.", "parts_in_r²SCAN_eV": {"initial_state": -0.47, "screening": 0.01}, "alignment_and_images_included_in_r²SCAN_eV": -0.38, "reference_sites_in_r²SCAN": [{"neighbours": "6 O at 1.95 Å", "Bader_charge_e": 2.45}]}, {"line": "Mg 2p", "atom": "Mg2", "which": "the defect's own Mg", "neighbours_in_r²SCAN": "6 O at 2.06 to 2.38 Å", "Bader_charge_in_r²SCAN_e": 1.7, "against": "the line of Mg_In(-1) in the same crystal", "shift_eV": {"r²SCAN": 0.54, "HSE06": 0.56, "PBEsol": 0.52}, "agreement_between_methods": "The three methods agree on the sign. They span 0.04 eV, or 7% of their mean size.", "parts_in_r²SCAN_eV": {"initial_state": 0.53, "screening": 0.01}, "alignment_and_images_included_in_r²SCAN_eV": 0.21, "reference_sites_in_r²SCAN": [{"neighbours": "6 O at 2.15 Å", "Bader_charge_e": 1.7}]}, {"line": "O 1s", "atom": "O3", "which": "the O whose bonds the defect changes most, or one of several such, which is on or near a site of its own, 1.9 Å from the nearest part of the defect", "neighbours_in_r²SCAN": "1 Ge at 1.91 Å, 2 In at 2.17 to 2.23 Å and 1 Mg at 2.38 Å", "Bader_charge_in_r²SCAN_e": -1.32, "against": "the line of O in the perfect crystal", "shift_eV": {"r²SCAN": -0.02, "HSE06": -0.04, "PBEsol": -0.02}, "agreement_between_methods": "The three methods agree that it's within 0.1 eV of zero. They span 0.02 eV.", "parts_in_r²SCAN_eV": {"initial_state": -0.15, "screening": 0.13}, "alignment_and_images_included_in_r²SCAN_eV": -0.17, "reference_sites_in_r²SCAN": [{"neighbours": "4 In at 2.13 to 2.23 Å", "Bader_charge_e": -1.29}]}], "structure_in_r²SCAN": {"shape": "One Ge lies on a 6-fold site of In, with 6 O at 1.91 to 2.00 Å. One Mg lies on a 6-fold site of In, with 6 O at 2.06 to 2.38 Å. Those two atoms are 3.33 Å apart. The site of In that holds Ge is of kind 1 of 2, which has 6 O at 2.18 Å in the perfect crystal. The site of In that holds Mg is of kind 2 of 2, which has 6 O at 2.13 to 2.23 Å in the perfect crystal.", "largest_force_eV_per_Å": 0.03, "triplet_above_the_closed_shell_at_this_structure_and_k_point_eV": 2.3, "nearest_and_most_shifted_atoms": {"columns": "atom, x, y and z (Å from the defect's middle), Bader charge (e), and initial-state shift (eV; Ge 2p, In 3d, Mg 2p and O 1s) from its own site in the perfect crystal, or for one of the defect's own atoms from its reference", "rows": ["Ge1 -1.079 0.006 1.267 +2.45 -0.47", "Mg2 1.079 -0.006 -1.267 +1.70 +0.53", "O3 0.156 1.258 0.527 -1.32 -0.15", "O4 -0.315 -1.250 0.041 -1.33 -0.12", "O5 -2.376 0.787 0.022 -1.29 +0.21", "O6 0.142 -0.791 2.584 -1.29 +0.22", "O7 -1.911 1.276 2.554 -1.28 +0.23", "O8 -2.387 -1.254 2.092 -1.28 +0.23", "O9 2.549 -0.942 -0.168 -1.34 -0.38", "O10 2.607 0.944 -2.330 -1.34 -0.55", "O11 0.330 -1.343 -2.729 -1.34 -0.37", "O12 -0.115 1.377 -2.358 -1.34 -0.36", "In13 1.383 -2.121 1.218 +1.93 +0.03", "In14 -1.102 2.467 -0.870 +1.93 +0.02", "In15 -1.079 -0.006 -3.739 +1.94 -0.08", "In16 1.423 2.162 -3.725 +1.93 -0.14"]}, "references": {"Ge_In(+1)": "One Ge lies on a 6-fold site of In, with 6 O at 1.95 Å. The site of In that holds Ge is of kind 1 of 2, which has 6 O at 2.18 Å in the perfect crystal.", "Mg_In(-1)": "One Mg lies on a 6-fold site of In, with 6 O at 2.15 Å. The site of In that holds Mg is of kind 1 of 2, which has 6 O at 2.18 Å in the perfect crystal."}, "primitive_cell_Å": ["5.0785 5.0785 5.0785", "5.0785 -5.0785 -5.0785", "-5.0785 5.0785 -5.0785"], "supercell_matrix": [[-1, 1, 0], [-1, -1, -2], [-1, -2, -1]], "nearest_image_Å": 14.4}, "run_times": ["r²SCAN relaxation in VASP, with core levels and a triplet's single point, 3 runs (160 atoms): 873 to 1,938 s each on 16 vCPUs (AMD EPYC).", "r²SCAN relaxation of the perfect cell in VASP, with core levels (160 atoms): 517 s on 16 vCPUs (AMD EPYC).", "r²SCAN single point in VASP, and its Bader charges in critic2, 4 runs (160 atoms): 509 to 1,088 s each on 16 vCPUs (AMD EPYC, Intel Xeon).", "r²SCAN single points without a core hole and with each, in VASP, from a semilocal warm-up, 4 runs (160 atoms): 839 to 3,345 s each on 16 vCPUs (AMD EPYC, Intel Xeon).", "HSE06 single point without a core hole, in VASP, from a semilocal warm-up, 4 runs (160 atoms): 1,919 to 2,652 s each on 16 vCPUs (AMD EPYC, Intel Xeon).", "HSE06 single point with a core hole, in VASP, from a semilocal warm-up, 6 runs (160 atoms): 1,771 to 2,955 s each on 16 vCPUs (AMD EPYC, Intel Xeon).", "PBEsol single points without a core hole and with each, in VASP, from a semilocal warm-up, 4 runs (160 atoms): 337 to 973 s each on 16 vCPUs (AMD EPYC).", "PBEsol single point without a core hole, in VASP, from a semilocal warm-up (160 atoms): 293 s on 16 vCPUs (Intel Xeon)."]}